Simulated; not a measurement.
{"formula": "C7H17Cl3NOTa", "space_group": "P-1", "property": "band gap", "method": {"name": "HSE06, without phonons or spin–orbit coupling, but for the values that name the coupling", "program": "dft", "known_error": "In our tests on crystals of molecules or rare-gas atoms, HSE06's gap was 2 to 4.6 eV narrower than our G₀W₀'s and 3.8 narrower than one measured band gap, though 0.3 above one edge of absorption."}, "notes": ["HSE06's band edges were sought on its k-mesh, at points where the ground state's bands lie at or near their edges, and where its own levels pointed to a narrower gap. So a place that symmetry doesn't fix is usually taken from those bands, and is only rough.", "The change that spin–orbit coupling makes to the gap is from HSE06 made self-consistent with it.", "Coordinates of k are in the reciprocal axes of the conventional cell."], "structure": {"cell": {"a": 7.934, "b": 8.67, "c": 10.602, "alpha": 68.36, "beta": 85.99, "gamma": 71.16}, "sites": [["N", "2i", 0.1286, 0.3286, 0.2245], ["H", "2i", 0.0617, 0.2589, 0.7708], ["H", "2i", 0.0741, 0.4554, 0.6423], ["H", "2i", 0.0948, 0.5806, 0.0835], ["H", "2i", 0.1051, 0.4661, 0.8699], ["H", "2i", 0.1339, 0.5794, 0.3203], ["H", "2i", 0.2473, 0.8003, 0.1495], ["H", "2i", 0.3078, 0.6997, 0.4007], ["H", "2i", 0.3368, 0.4364, 0.0054], ["H", "2i", 0.3475, 0.4007, 0.2503], ["H", "2i", 0.3646, 0.2105, 0.0545], ["H", "2i", 0.3686, 0.3479, 0.5915], ["H", "2i", 0.3913, 0.1743, 0.3002], ["H", "2i", 0.4038, 0.1226, 0.6834], ["H", "2i", 0.427, 0.886, 0.1202], ["H", "2i", 0.4698, 0.6571, 0.198], ["H", "2i", 0.4808, 0.1926, 0.5168], ["H", "2i", 0.4613, 0.7219, 0.9104], ["Ta", "2i", 0.0282, 0.1414, 0.3058], ["C", "2i", 0.0048, 0.6001, 0.2757], ["C", "2i", 0.0254, 0.517, 0.1695], ["C", "2i", 0.3225, 0.3003, 0.2223], ["C", "2i", 0.3624, 0.798, 0.3297], ["C", "2i", 0.3764, 0.7846, 0.1906], ["C", "2i", 0.3942, 0.3073, 0.0843], ["C", "2i", 0.4622, 0.2164, 0.6117], ["O", "2i", 0.2357, 0.9638, 0.3183], ["Cl", "2i", 0.0845, 0.8836, 0.8831], ["Cl", "2i", 0.0923, 0.1217, 0.5394], ["Cl", "2i", 0.2665, 0.6751, 0.6776]], "relaxed_in": "r²SCAN+rVV10", "starting_structure": "a measured one from the Crystallography Open Database"}, "values": {"band_gap_eV": 4.24, "gap_type": "indirect", "valence_top_at": "zone-boundary point k = (0, 0, 0.5)", "conduction_bottom_at": "zone-boundary point k = (0.5, 0, 0)", "least_direct_gap_eV": 4.28, "least_direct_gap_at": "near k = (0.37, 0, 0.25)", "band_gap_with_spin_orbit_eV": 4.19, "least_direct_gap_with_spin_orbit_eV": 4.24}, "ground_state": {"method": "r²SCAN+rVV10", "program": "dft", "energy_above_hull_meV_per_atom": 92, "band_gap_eV": 3.33, "band_gap_with_spin_orbit_eV": 3.28, "magnetic_order": "none"}, "run_times": {"this_property": ["HSE06 single point with band energies (60 atoms, 12 k-points, bands at 7 k-points): 47 s on 32 vCPUs (Intel Xeon).", "HSE06 single point with band energies (60 atoms, 8 k-points, bands at 3 k-points): 45 s on 16 vCPUs (Intel Xeon).", "HSE06+SOC single point with band energies (60 atoms, 8 k-points, bands at 3 k-points): 5.6 min on 32 vCPUs (Intel Xeon).", "Together these used 3.6 vCPU-hours."]}}